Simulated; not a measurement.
{"formula": "RhAuZn4", "space_group": "Immm", "property": "Bader charges", "method": {"name": "r²SCAN, with Bader's analysis of the density", "program": "our DFT code", "known_error": "In our tests on over 100 crystals, our DFT code's and VASP's mean charges of an element differed by 0.01 e in the median, and by about 0.3 e at most, in perchlorates, where our DFT code's match a calculation with all the electrons."}, "notes": ["A Bader charge is not an oxidation state: in a salt it's usually smaller, and in an alloy it also counts how the atoms share the space.", "Our own script averages the atoms' charges, and gives any maximum of the density on a bond between two like atoms of a non-metal or metalloid to those atoms.", "Electrons between the atoms, as in an electride, count as an atom's unless the density has a maximum there.", "The values leave out spin–orbit coupling."], "values": {"mean_charges_e": {"Rh": -0.54, "Au": -0.7, "Zn": 0.31}, "mean_basin_volumes_Å3": {"Rh": 17.5, "Au": 19.4, "Zn": 12.0}}, "structure": {"cell": {"a": 4.183, "b": 5.477, "c": 7.427}, "sites": [["Rh", "2a", 0, 0, 0], ["Au", "2d", 0.5, 0, 0.5], ["Zn", "8l", 0, 0.2575, 0.3347]], "relaxed_in": "r²SCAN", "starting_structure": "a calculated one from the Alexandria database"}, "ground_state": {"method": "r²SCAN", "program": "our DFT code", "energy_above_hull_meV_per_atom": 73, "magnetic_order": "none"}, "run_times": {"this_property": ["Our DFT code, r²SCAN single point with Bader charges (6 atoms, 1,152 k-points): 28 s on 4 vCPUs (AMD EPYC)."]}}